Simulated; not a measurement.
{"series": "Ions by the loss of CO from Fe(CO)L (L neutral), in the gas", "what_changes": "the ligand L", "about": "These values are gathered from the members' own records, and the series may have further members that aren't given here. A pair of members is compared in the methods that have both. The methods disagree on it if two put it in opposite orders, each by more than any stated margin, and it's otherwise too close to tell if one is within that margin. Signs are counted likewise. A percentage is null where the mean size is within the margin. Agreement between methods doesn't show that they're right.", "quantities": [{"quantity": "the threshold at 0 K of dissociative ionisation, in eV", "methods_and_checks": ["A threshold is the least energy that an electron has to bring for the parts at rest, with no barrier or resonance calculated, and a negative one means that the step gives out energy. Single points in PySCF, in a triple-zeta basis with diffuse functions (quadruple zeta for CCSD(T)), on ωB97X-D3(BJ) structures, with a shared spin–orbit shift and, unless the value is vertical, zero-point energy. A member may never have been made. Each ion has the lowest form that any start reached. Other isomers weren't searched for, and may lie lower. The check that follows covers only the members that are marked as within it. On 16 measured thresholds of dissociative ionisation (of halomethanes, three hydrides and three carbonyls), ωB97M-V is off by a mean of 0.25 eV (2.1%), which passes the limit of 3% that was set beforehand, as do its trends."], "members": [{"member": "e⁻ + Fe(C4H6)(CO) → Fe(C4H6)⁺ + CO + 2 e⁻ (L = C4H6, butadiene)", "note": "ωB97M-V is 0.60 eV from CCSD(T) for this value, so the main value is unsure. CCSD(T) is unsure, since its triples move it by 0.82 eV for this value. Its own record has more doubts.", "ωB97M-V": 7.74, "PBE0-D3(BJ)": 8.14, "r²SCAN-D4": 8.8, "B2GP-PLYP-D3(BJ)": 8.36, "CCSD(T)": 8.34}, {"member": "e⁻ + Fe(CO)2 → Fe(CO)⁺ + CO + 2 e⁻ (L = CO, carbonyl)", "note": "ωB97M-V is 0.59 eV from CCSD(T) for this value, so the main value is unsure. CCSD(T) is unsure, since its triples move it by 0.94 eV for this value. Its own record has more doubts.", "ωB97M-V": 7.75, "PBE0-D3(BJ)": 8.15, "r²SCAN-D4": 8.6, "B2GP-PLYP-D3(BJ)": 8.51, "CCSD(T)": 8.35}, {"member": "e⁻ + Fe(CO)(NO) → Fe(NO)⁺ + CO + 2 e⁻ (L = NO, nitrosyl)", "note": "In ωB97M-V, Fe(CO)(NO) is a mixture of spins (⟨S²⟩ is 2.26, against 0.75 for a pure doublet), and no energy is corrected for that. In ωB97M-V, Fe(NO)⁺ is a mixture of spins (⟨S²⟩ is 2.98, against 2.00 for a pure triplet), and no energy is corrected for that.", "ωB97M-V": 8.47, "PBE0-D3(BJ)": 8.76, "r²SCAN-D4": 9.2, "B2GP-PLYP-D3(BJ)": 8.46, "CCSD(T)": 8.59}], "agreement": {"margin": 0.05, "all methods": {"on_each_member's_sign": {"agree": 3, "disagree": 0}, "on_each_pair's_order": {"agree": 1, "disagree": 1, "too_close_to_tell": 1}}, "PBE0-D3(BJ) against ωB97M-V": {"on_each_member's_sign": {"agree": 3, "disagree": 0}, "on_each_pair's_order": {"agree": 2, "disagree": 0, "too_close_to_tell": 1}, "mean_difference": 0.363, "mean_absolute_difference_as_percent_of_the_mean_size": 4.5, "mean_absolute_difference_in_changes_between_members_as_percent_of_their_mean_size": 15.1}, "r²SCAN-D4 against ωB97M-V": {"on_each_member's_sign": {"agree": 3, "disagree": 0}, "on_each_pair's_order": {"agree": 2, "disagree": 0, "too_close_to_tell": 1}, "mean_difference": 0.88, "mean_absolute_difference_as_percent_of_the_mean_size": 11.0, "mean_absolute_difference_in_changes_between_members_as_percent_of_their_mean_size": 45.2}, "B2GP-PLYP-D3(BJ) against ωB97M-V": {"on_each_member's_sign": {"agree": 3, "disagree": 0}, "on_each_pair's_order": {"agree": 1, "disagree": 0, "too_close_to_tell": 2}, "mean_difference": 0.457, "mean_absolute_difference_as_percent_of_the_mean_size": 5.8, "mean_absolute_difference_in_changes_between_members_as_percent_of_their_mean_size": 105.5}, "CCSD(T) against ωB97M-V": {"on_each_member's_sign": {"agree": 3, "disagree": 0}, "on_each_pair's_order": {"agree": 2, "disagree": 0, "too_close_to_tell": 1}, "mean_difference": 0.44, "mean_absolute_difference_as_percent_of_the_mean_size": 5.5, "mean_absolute_difference_in_changes_between_members_as_percent_of_their_mean_size": 65.8}}}, {"quantity": "the threshold at 0 K of dissociative attachment, with the electron on what remains, in eV", "methods_and_checks": ["A threshold is the least energy that an electron has to bring for the parts at rest, with no barrier or resonance calculated, and a negative one means that the step gives out energy. Single points in PySCF, in a triple-zeta basis with diffuse functions (quadruple zeta for CCSD(T)), on ωB97X-D3(BJ) structures, with a shared spin–orbit shift and, unless the value is vertical, zero-point energy. A member may never have been made. Each ion has the lowest form that any start reached. Other isomers weren't searched for, and may lie lower. Thresholds of attachment aren't checked against measurements."], "members": [{"member": "e⁻ + Fe(C4H6)(CO) → Fe(C4H6)⁻ + CO (L = C4H6, butadiene)", "note": "The methods disagree on the spin of Fe(C4H6)⁻: the sextet is lower in B2GP-PLYP-D3(BJ), by up to 0.07 eV. The relaxed Fe(C4H6)⁻ is taken as the quartet in every method. ωB97M-V is 0.38 eV from CCSD(T) for this value, so the main value is unsure. Its own record has more doubts.", "ωB97M-V": 0.88, "PBE0-D3(BJ)": 1.17, "r²SCAN-D4": 1.66, "B2GP-PLYP-D3(BJ)": 1.53, "CCSD(T)": 1.27}, {"member": "e⁻ + Fe(CO)2 → Fe(CO)⁻ + CO (L = CO, carbonyl)", "note": "In the reference determinant of CCSD(T), Fe(CO)2 is a mixture of spins (⟨S²⟩ is 2.26, against 2.00 for a pure triplet), which makes CCSD(T) and B2GP-PLYP-D3(BJ) less sure. In ωB97M-V, Fe(CO)⁻ is a mixture of spins (⟨S²⟩ is 4.17, against 3.75 for a pure quartet), and no energy is corrected for that.", "ωB97M-V": 0.48, "PBE0-D3(BJ)": 0.6, "r²SCAN-D4": 0.64, "B2GP-PLYP-D3(BJ)": 1.18, "CCSD(T)": 0.45}, {"member": "e⁻ + Fe(CO)(NO) → Fe(NO)⁻ + CO (L = NO, nitrosyl)", "note": "In ωB97M-V, Fe(CO)(NO) is a mixture of spins (⟨S²⟩ is 2.26, against 0.75 for a pure doublet), and no energy is corrected for that. In ωB97M-V, Fe(NO)⁻ is a mixture of spins (⟨S²⟩ is 3.65, against 2.00 for a pure triplet), and no energy is corrected for that.", "ωB97M-V": -0.04, "PBE0-D3(BJ)": 0.29, "r²SCAN-D4": 0.74, "B2GP-PLYP-D3(BJ)": -0.12, "CCSD(T)": 0.1}], "agreement": {"margin": 0.05, "all methods": {"on_each_member's_sign": {"agree": 2, "disagree": 1}, "on_each_pair's_order": {"agree": 2, "disagree": 1}}, "PBE0-D3(BJ) against ωB97M-V": {"on_each_member's_sign": {"agree": 2, "disagree": 0, "too_close_to_tell": 1}, "on_each_pair's_order": {"agree": 3, "disagree": 0}, "mean_difference": 0.247, "mean_absolute_difference_as_percent_of_the_mean_size": 52.9, "mean_absolute_difference_in_changes_between_members_as_percent_of_their_mean_size": 22.8}, "r²SCAN-D4 against ωB97M-V": {"on_each_member's_sign": {"agree": 2, "disagree": 0, "too_close_to_tell": 1}, "on_each_pair's_order": {"agree": 2, "disagree": 1}, "mean_difference": 0.573, "mean_absolute_difference_as_percent_of_the_mean_size": 122.9, "mean_absolute_difference_in_changes_between_members_as_percent_of_their_mean_size": 67.4}, "B2GP-PLYP-D3(BJ) against ωB97M-V": {"on_each_member's_sign": {"agree": 2, "disagree": 0, "too_close_to_tell": 1}, "on_each_pair's_order": {"agree": 3, "disagree": 0}, "mean_difference": 0.423, "mean_absolute_difference_as_percent_of_the_mean_size": 102.1, "mean_absolute_difference_in_changes_between_members_as_percent_of_their_mean_size": 84.8}, "CCSD(T) against ωB97M-V": {"on_each_member's_sign": {"agree": 2, "disagree": 0, "too_close_to_tell": 1}, "on_each_pair's_order": {"agree": 3, "disagree": 0}, "mean_difference": 0.167, "mean_absolute_difference_as_percent_of_the_mean_size": 40.0, "mean_absolute_difference_in_changes_between_members_as_percent_of_their_mean_size": 45.7}}}]}